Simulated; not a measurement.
{"formula": "Rh2VTe6", "space_group": "C2/m", "property": "Bader charges", "method": {"name": "r²SCAN+rVV10, with Bader's analysis of the density", "program": "our DFT code", "known_error": "In our tests on over 100 crystals, our DFT code's and VASP's mean charges of an element differed by 0.01 e in the median, and by about 0.3 e at most, in perchlorates, where our DFT code's match a calculation with all the electrons."}, "notes": ["Sites are numbered by element in the order of the structure's list, and are given only where an element's atoms differ by 0.05 e or more.", "A Bader charge is not an oxidation state: in a salt it's usually smaller, and in an alloy it also counts how the atoms share the space.", "Our own script averages the atoms' charges, and gives any maximum of the density on a bond between two like atoms of a non-metal or metalloid to those atoms.", "Electrons between the atoms, as in an electride, count as an atom's unless the density has a maximum there.", "The values leave out spin–orbit coupling.", "The remaining notes are on the crystal's structure and ground state.", "r²SCAN+rVV10 can give a metal moments that are too large, or that the real one lacks, and can choose the wrong order."], "caution": "The crystal's structure or ground state is in some doubt; see the notes after the results.", "values": {"mean_charges_e": {"Rh": -0.21, "V": 1.14, "Te": -0.12}, "charges_of_unlike_sites_e": {"Te1": -0.15, "Te2": 0.15, "Te3": -0.36}, "mean_basin_volumes_Å3": {"Rh": 17.1, "V": 11.4, "Te": 31.0}}, "structure": {"cell": {"a": 13.162, "b": 3.775, "c": 10.588, "beta": 118.28}, "sites": [["Rh", "4i", 0.3452, 0, 0.6838], ["V", "2a", 0, 0, 0], ["Te", "4i", 0.0038, 0, 0.7472], ["Te", "4i", 0.315, 0, 0.4175], ["Te", "4i", 0.3324, 0, 0.9246]], "relaxed_in": "r²SCAN+rVV10", "starting_structure": "a calculated one from the Alexandria database"}, "ground_state": {"method": "r²SCAN+rVV10", "program": "our DFT code", "energy_above_hull_meV_per_atom": 94, "magnetic_order": "antiferromagnetic"}, "notes_on_the_results": {"notes": ["The remaining notes are on the crystal's structure and ground state.", "In its magnetic order, a distortion strains the crystal by up to 1.8% and shifts atoms by up to 0.08 Å, which is averaged out in the structure that is given."]}, "run_times": {"this_property": ["Our DFT code, r²SCAN+rVV10 single point with Bader charges (18 atoms, 216 k-points, spin-polarised): 2.7 min on 16 vCPUs (AMD EPYC)."]}}